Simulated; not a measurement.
{"molecule": "Pt(CO)3", "what": "The cross section and rate for the ionisation of tricarbonylplatinum by electrons, with its polarisability, in the gas", "formula": "C3O3Pt", "ligands": {"CO": "carbonyl"}, "about": "Each species is calculated as one molecule in vacuum, in its lowest form found. Molecules are chosen to fill series, and some have never been made.", "series": ["The ions of M(CO)3, in the gas", "The ions of Pt(CO)2L (L neutral), in the gas", "The ions of Pt(CO)ₙ, in the gas", "The ions of Pt(CO)₃₋ₙ(PF3)ₙ, in the gas"], "method": {"structure": "The lowest form found of the neutral, a singlet, from starts that the learned potential OrbMol-v2 proposed. It was relaxed in ωB97X-D3(BJ), in PySCF.", "cross_section": "The binary-encounter-Bethe (BEB) model of Kim and Rudd (Phys. Rev. A 50, 3954), a formula with no fitted constant, on the binding and kinetic energies of Hartree–Fock orbitals from PySCF 2.15.1. Those are in def2-TZVP. The level with the largest share (100%) of the orbital that ωB97X-D3(BJ)'s ion lacks is moved to ωB97M-V's vertical ionisation energy, as is any that lies above that, and the others keep Hartree–Fock's energies, which are often too deep. The rates depend strongly on those levels, so they're rougher than the peak. It's the total over all the ions that a collision gives, but leaves out excitation followed by autoionisation. Orbitals of like energies are listed together. Atoms beyond Ne have that basis uncontracted, and SBKJC core potentials, after Huo and Kim (Chem. Phys. Lett. 319, 576). Ionisation from those cores is left out.", "on_G₀W₀'s_levels": "The same sum, on ωB97X-D3(BJ)'s orbitals in that basis, with their binding energies from PySCF's G₀W₀ (density-fitted, by analytic continuation), and with no level moved. Each estimates a band of the photoelectron spectrum, without spin–orbit coupling, though beyond about 20 eV a real band often breaks up into satellites. Levels that DFT puts deeper than 40 eV only keep DFT's energies, and are marked so. A level's make-up is Löwdin's, in the free atoms' orbitals.", "dipole_and_polarisability": "ωB97M-V without its VV10 term, in PySCF, with all electrons in x2c-TZVPPall and diffuse functions. The polarisability is the electronic part alone, from the dipole in small static fields."}, "checks_against_measurements": ["On 1 measured peak cross section of a transition metal's compound, BEB on Hartree–Fock's levels is off by 0.30 Å² (2.0%), but that is too few to judge. BEB on G₀W₀'s levels is off by 9.7%.", "The rates, and the cross sections away from the peak, aren't checked.", "On 23 measured first photoelectron bands of transition metals' compounds (mostly closed shells), G₀W₀ is off by a mean of 0.25 eV (2.6%) and at most 0.7 eV, which passes the limit of 5% that was set beforehand. Their deeper levels aren't checked.", "On 16 measured polarisabilities (of hydrides, halides, three metallocenes and OsO4), ωB97M-V is off by a mean of 0.31 Å³ (3.6%), which passes the limit of 6% that was set beforehand, as do its trends. It had no case like this one, so this counts as unchecked."], "vertical_ionisation_energy_eV": {"ωB97M-V": 9.28, "PBE0-D3(BJ)": 9.4, "r²SCAN-D4": 9.47, "B2GP-PLYP-D3(BJ)": 9.51, "CCSD(T)": 9.32}, "Hartree–Fock_orbitals_[binding_eV,kinetic_eV,electrons]": [[10.1, 52.5, 4, "moved to the ionisation energy"], [11.1, 54.9, 2], [12.1, 61.3, 4], [17.7, 52.9, 12], [18.6, 51.9, 4], [19.6, 52.1, 2], [22.2, 69.2, 4], [22.7, 61.2, 2], [41.4, 78.0, 6], [71.2, 63.6, 6], [121.2, 48.9, 2], [310.2, 436.2, 6], [562.4, 794.4, 6]], "BEB_cross_section_Å²": {"10 eV": 0.163, "12 eV": 0.697, "15 eV": 1.88, "20 eV": 3.88, "30 eV": 7.98, "50 eV": 11.8, "70 eV": 13.1, "100 eV": 13.3, "200 eV": 11.3, "500 eV": 7.06, "1000 eV": 4.39}, "its_peak": {"eV": 90, "Å²": 13.4}, "BEB_rate_coefficient_for_Maxwellian_electrons_m³_per_s": {"kT = 2 eV": {"value": 3.5e-16, "with_the_methods'_highest_and_lowest_ionisation_energies": [3.1e-16, 3.5e-16]}, "kT = 3 eV": {"value": 2.6e-15, "with_the_methods'_highest_and_lowest_ionisation_energies": [2.4e-15, 2.6e-15]}, "kT = 5 eV": {"value": 1.6e-14, "with_the_methods'_highest_and_lowest_ionisation_energies": [1.5e-14, 1.6e-14]}, "kT = 10 eV": {"value": 8.2e-14, "with_the_methods'_highest_and_lowest_ionisation_energies": [8e-14, 8.2e-14]}}, "on_G₀W₀'s_levels": {"G₀W₀_levels_[binding_eV,kinetic_eV,electrons,make-up]": [[9.3, 53.9, 4, "48% Pt 5d"], [9.7, 54.2, 2, "80% Pt 5d"], [10.5, 61.3, 4, "88% Pt 5d"], [16.2, 54.0, 12, "62% O 2p, 29% C 2p"], [16.5, 54.1, 4, "37% O 2p, 24% C 2p"], [17.2, 58.2, 2, "47% O 2p"], [19.3, 67.9, 4, "46% O 2p, 24% C 2s"], [19.6, 56.1, 2, "31% C 2s, 26% O 2p"], [35.3, 79.2, 6, "57% O 2s"], [63.9, 64.3, 6, "99% Pt 5p", "DFT's"], [109.7, 50.2, 2, "96% Pt 5s", "DFT's"], [283.6, 435.4, 6, "99% C 1s", "DFT's"], [525.7, 793.7, 6, "100% O 1s", "DFT's"]], "BEB_cross_section_Å²": {"10 eV": 0.174, "12 eV": 1.07, "15 eV": 2.44, "20 eV": 5.19, "30 eV": 9.92, "50 eV": 14.1, "70 eV": 15.3, "100 eV": 15.4, "200 eV": 13.0, "500 eV": 7.98, "1000 eV": 4.94}, "its_peak": {"eV": 86, "Å²": 15.5}, "BEB_rate_coefficient_for_Maxwellian_electrons_m³_per_s": {"kT = 2 eV": 4.8e-16, "kT = 3 eV": 3.4e-15, "kT = 5 eV": 2e-14, "kT = 10 eV": 1e-13}, "agreement": "Its first level, at 9.31 eV, is 2% below ωB97M-V's vertical ionisation energy without its spin–orbit shift. Its peak is 16% above that on Hartree–Fock's levels, and its rate at kT = 3 eV is 34% above theirs."}, "in_ωB97M-V": {"dipole_moment_D": 0.0, "mean_polarisability_Å³": 12.1}, "atoms_in_ωB97X-D3(BJ)_Å": "Pt 0.000 0.000 0.000; C 0.894 -1.136 -1.304; O 1.416 -1.799 -2.063; C 0.049 1.937 -0.199; O 0.078 3.065 -0.313; C -0.940 -0.804 1.504; O -1.487 -1.274 2.380", "run_times": ["ωB97X-D3(BJ) relaxations of a neutral species, with its vibrations, and its single points in four functionals and with spin–orbit coupling, and its ions at that structure, its Hartree–Fock orbitals and its dipole in small fields, in PySCF (7 atoms): 498 s on 8 vCPUs (AMD EPYC).", "ωB97X-D3(BJ) single points of a neutral and its cation, with the neutral's Hartree–Fock orbitals and G0W0 levels, in PySCF (7 atoms): 330 s on 8 vCPUs (AMD EPYC)."]}